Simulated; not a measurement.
{"formula": "FeRu2Ir9", "space_group": "P4/mmm", "property": "magnetocrystalline anisotropy and orbital moments", "method": {"name": "r²SCAN with spin–orbit coupling, in the projected form, by second variation, summed by tetrahedra", "program": "dft", "known_error": "On 20 ferromagnetic metals in our tests, given their measured structures and orders, it had the measured easy direction for 16 and the anisotropy constant within a factor of two for 10, but another order can reverse its sign. r²SCAN has no unique form for spins that can tilt. On 60 random magnets with small cells, in the DFT code but with smearing, older PAW data and coarser k-meshes, the spin–orbit part in its multicollinear form, which we trust less, differed from the projected form's by a median of 21%, and had the other sign for 6. In the projected form, second variation came within 10% of self-consistent runs for 56 of the 58 of those that had both."}, "notes": ["In the calculated order, spins are opposed in half of the Fe–Fe pairs at 3.82 Å and in all at 5.40 Å. The real crystal's pattern can be another.", "With so heavy an element, second variation can be a third off a self-consistent result.", "The anisotropy is for 0 K, and includes the dipolar energy. We haven't tested the orbital moments against measurements.", "An element's sites are numbered as they come in the structure.", "The remaining notes are on the crystal's structure and ground state.", "r²SCAN puts the magnetic metals Cr, Fe and Co too low in energy beside many of their compounds, so one that has been made can seem unstable, most of all where that element is among its competing phases.", "r²SCAN can give a metal moments that are too large, or that the real one lacks, and can choose the wrong order."], "values": {"anisotropy_constant_MJ_per_m3": 1.71, "anisotropy_energy_meV_per_magnetic_atom": 1.8, "easy_axis": "a", "hard_axis": "b", "direction_is_clear_of_the_k_point_error": true, "orbital_moments_μB": {"spins along a": {"Fe": 0.095, "Ru": 0.019, "Ir2": 0.02}, "spins along c": {"Fe": 0.093, "Ru": 0.007, "Ir2": 0.015}}}, "structure": {"cell": {"a": 3.818, "c": 11.484}, "sites": [["Fe", "1a", 0, 0, 0], ["Ru", "2g", 0, 0, 0.3305], ["Ir", "1c", 0.5, 0.5, 0], ["Ir", "2e", 0, 0.5, 0.5], ["Ir", "2h", 0.5, 0.5, 0.3341], ["Ir", "4i", 0, 0.5, 0.1673]], "relaxed_in": "r²SCAN", "starting_structure": "a calculated one from the Alexandria database"}, "ground_state": {"method": "r²SCAN", "program": "dft", "energy_above_hull_meV_per_atom": 1, "magnetic_order": "antiferromagnetic"}, "notes_on_the_results": {"notes": ["Spin–orbit coupling is added to the collinear state by second variation. In r²SCAN the spin moments within atomic spheres are Fe ±3.26; Ru ±0.07; Ir2 ±0.06 and 0.00 μB.", "The easiest direction is a. Spins along c cost 1.79 meV per magnetic atom more, and along b, the hardest, 2.84. The barrier between the first two is K = 1.71 MJ/m³, to within about 0.18 from the k-points and how they are summed. The order has less symmetry than the crystal, and this is for the domain whose spins are reversed by the shortest step along b and kept by that along a.", "In meV per magnetic atom, the energy along c less that along a is made of +1.40 from spin–orbit coupling in second variation with smearing, +0.37 from removing the smearing and +0.02 from the dipolar fields between the atoms (without a sample's shape). Half the change in each element's spin–orbit energy is Fe +0.18, Ru −0.15, Ir +0.98. That splits what two elements cause together equally between them, and would add up to the first part if second order were exact.", "Orbital moments are means over a site's atoms, projected on orthogonalised (Löwdin) atomic orbitals, in second variation, and positive where parallel to the atom's spin.", "The dipolar part is summed over the spin density of the run without spin–orbit coupling. It leaves out each atom's field on itself, taking an atom to be all the points that lie nearest to it.", "In its projected form, r²SCAN sees the spin density only along the direction that is being tested, so a tilt of the spins away from that direction has no exchange field.", "The finest k-mesh has 4,374 points. The directions' energies are summed on it by tetrahedra, which have no smearing but converge more slowly with the k-mesh. The density, the spin and orbital moments and the elements' shares have a Gaussian smearing of 0.1 eV. The PAW data and the cutoff, of 627 eV, are the defaults of the DFT code."]}, "run_times": {"this_property": ["r²SCAN single point (24 atoms, 162 k-points, spin-polarised): 1.9 min on 16 vCPUs (Intel Xeon).", "NumPy and SciPy, dipolar sum over the spin density: 18 s on 16 vCPUs (Intel Xeon).", "r²SCAN single point with force-theorem magnetic anisotropy, continued from the converged state, 2 runs (24 atoms, 162 k-points, spin-polarised): 21 min (1,296-point k-mesh for the non-self-consistent bands) and 38 min (4,374-point k-mesh for the non-self-consistent bands) on 16 vCPUs (Intel Xeon).", "Together these used 16 vCPU-hours."]}}